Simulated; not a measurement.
{"material": "amorphous SiO₂/largely crystalline HfO₂ with an oxide layer of 50% Cs and 50% Gd", "family": "dipole layers between amorphous silica and largely crystalline hafnia", "design": {"dopant": "Gd", "codopant": "Cs", "share": 50}, "added_cations_1e14_per_cm2": {"Cs": 3.63, "Gd": 3.63}, "method": "Learned potentials made this structure. NEP89 quenched the two films, and PET-MAD relaxed them, and then, with every mass set to 25 u, melted the middle of the stack at 5000 K, held it at 3200 K for 4.5 ps, cooled it to 1400 K in 9 ps and then to 100 K, and relaxed it. r²SCAN in VASP at 420 eV (PAW, Γ point, dipole correction) then relaxed it for up to 12 steps, towards 0.12 eV/Å. Atoms tagged 0 stayed where the potentials put them, and those tagged 2 moved as one body. A threshold shift is the vacuum step of a blank, which is the same stack with a layer of HfO₂, less this stack's. The learned potential is poor for open 4f shells, so it melted Y in place of Gd, and only the DFT relaxation tells the two apart. There Gd is trivalent, with its 4f electrons held in the core, so their levels are left out of the gap. Our DFT code has no PAW file of Eu, Gd or Yb with 4f in the core, so VASP calculated these cells. The undoped ones are our DFT code's.", "check_against_measurements": "This method missed its check: for six elements, differences between mean shifts were 0.32 V off, where 0.25 was allowed and predicting no change gives 0.44. That supports a large change's direction, and not its size. The other quantities are unchecked. No measured shift was compared for Cs. Measured with Gd alone, in other stacks: about −0.35 V from a cap of unknown dose, though +0.11 V without the gate's silicon overlayer (Caraveo-Frescas et al., Applied Physics Letters, 2012).", "limits": "There is no silicon channel, gate metal or fixed charge, and the layer was put at the interface by hand. The potentials have no explicit long-range electrostatics. PET-MAD's energies favour large dipoles more than r²SCAN's do, so it probably exaggerates differences between layers. The slab's free faces can set its gap. The melt's height is fixed by an assumed volume for each oxide, which the added thickness mostly repeats.", "note": "This is one small glass. Its step scatters from glass to glass by 0.6 to 1.2 V, depending on the layer, so only the mean of many is a prediction. A state's shares are of its weight inside VASP's PAW spheres, and another division would give other shares.", "zero_of_the_shifts": "The blank only adds HfO₂ to HfO₂, which should shift nothing, yet its vacuum step lies 0.26 ± 0.05 V from that of the stack with no layer, for an unknown cause. So the zero of these shifts is unsure by about that much, and those from the blank were mostly more negative than the measured ones.", "threshold_shift_of_all_cells_V": {"mean": -1.103, "standard_error": 0.09, "cells": 126, "mean_from_the_stack_with_no_layer": -0.842}, "r2SCAN": {"vacuum_step_hafnia_less_silica_eV": -1.687, "slab_gap_eV": 3.329, "highest_filled_state_shares": {"O": 0.96, "Si": 0.01, "Hf": 0.0, "Cs": 0.02, "Gd": 0.0}, "lowest_empty_state_shares": {"O": 0.14, "Si": 0.0, "Hf": 0.86, "Cs": 0.0, "Gd": 0.0}, "threshold_shift_V": -0.258, "largest_force_left_eV_per_angstrom": 0.091, "dopants": {"Cs": {"effective_coordination_number": 6.76, "oxygen_bond_angstrom": 3.16, "share_of_its_oxygens_on_Si": 0.88, "share_of_its_oxygens_on_Hf": 0.12}, "Gd": {"effective_coordination_number": 5.31, "oxygen_bond_angstrom": 2.285, "share_of_its_oxygens_on_Si": 0.41, "share_of_its_oxygens_on_Hf": 0.65}}, "Si_O_Si_bridges": 44, "oxygens_on_one_Si": 9, "O_O_bonds": 0}, "structure_from_the_learned_potentials": {"cell_angstrom": [10.5, 10.5, 30.0], "elements": "O O O O O Si Si O Si Si Si Si O O O O O O Si O O O Si O Si Si O Si Si O O O O O O Si O O O O Si O O O O Si Si Si O O O Si Si Si O O O O O O O Si O O O Si O O Si Si O O Hf Hf O Hf Hf O Hf O O O O O Hf O O O O Hf O O Hf Hf Hf Hf Hf O Hf O O Hf Hf O O O O O O O O Hf O O Hf O Hf O O O O O Hf O O Hf O O O O O Hf O O O O Hf O Hf O O O Hf O Cs Cs O Gd O O O Cs Cs O Gd O O O Gd Gd", "tags": "1110001010101101001111000100110001011100111010110101001111011100011100002121211222111211111221211111222121112222222222212111111221222111211212221111111111111111", "positions_angstrom": [[10.278, 8.127, 8.761], [1.605, 7.925, 10.259], [8.925, 9.689, 15.5], [3.056, 2.138, 5.357], [9.836, 2.84, 7.65], [6.588, 8.017, 8.607], [9.503, 7.251, 12.425], [6.633, 6.939, 7.403], [2.932, 8.235, 9.457], [5.746, 5.693, 6.915], [4.822, 4.016, 11.331], [9.728, 3.36, 6.096], [0.531, 1.701, 9.748], [1.918, 4.884, 13.425], [7.892, 8.933, 8.452], [10.17, 8.727, 12.607], [4.562, 0.267, 6.525], [6.863, 2.815, 7.59], [5.27, 7.179, 11.083], [2.565, 0.984, 11.488], [9.119, 9.898, 10.496], [6.53, 7.427, 10.087], [1.737, 2.535, 6.191], [1.404, 1.349, 7.267], [3.181, 6.99, 6.77], [0.44, 6.816, 9.833], [0.522, 5.616, 8.599], [4.098, 9.515, 7.391], [7.731, 10.145, 14.52], [3.462, 4.828, 16.022], [2.936, 9.624, 8.543], [5.341, 8.984, 8.28], [10.031, 4.957, 6.221], [6.999, 1.0, 14.923], [1.696, 6.51, 6.369], [1.162, 1.614, 11.274], [4.087, 8.162, 10.584], [2.074, 7.152, 14.897], [3.284, 7.019, 8.405], [5.412, 4.876, 8.276], [10.009, 6.099, 16.945], [0.842, 3.15, 11.81], [5.458, 3.548, 12.714], [1.871, 3.975, 6.959], [3.219, 3.921, 11.282], [6.883, 3.196, 5.995], [1.132, 6.0, 14.342], [1.793, 4.477, 11.824], [3.531, 8.483, 6.268], [0.03, 0.819, 12.209], [0.426, 2.668, 5.235], [6.579, 7.468, 13.746], [5.512, 3.273, 8.39], [0.095, 1.511, 8.223], [9.581, 6.842, 10.848], [7.973, 7.172, 12.926], [1.189, 5.622, 10.919], [10.336, 6.302, 13.408], [6.562, 4.777, 5.866], [5.509, 7.776, 12.543], [8.2, 10.392, 12.939], [9.324, 9.406, 8.949], [9.449, 0.382, 8.125], [4.343, 6.039, 6.19], [8.344, 2.953, 5.388], [9.508, 10.092, 12.039], [5.462, 3.098, 10.024], [5.121, 5.59, 11.063], [0.892, 5.282, 7.061], [4.426, 1.811, 6.148], [4.299, 2.592, 7.571], [5.72, 2.302, 5.3], [7.458, 1.746, 24.335], [0.355, 8.732, 20.4], [2.205, 0.603, 24.754], [0.144, 2.058, 21.02], [3.957, 1.753, 24.334], [8.744, 1.554, 20.581], [7.419, 0.006, 20.183], [2.202, 5.857, 24.762], [0.455, 3.006, 22.756], [9.205, 8.296, 24.704], [9.208, 9.575, 21.153], [5.174, 6.866, 20.702], [4.007, 1.724, 20.664], [5.71, 0.603, 24.758], [7.366, 3.275, 18.634], [4.89, 2.547, 16.417], [8.457, 6.659, 16.837], [7.414, 3.362, 20.576], [0.112, 6.845, 20.168], [0.452, 5.532, 22.948], [3.953, 7.007, 24.332], [4.085, 5.255, 19.872], [9.206, 9.664, 23.225], [7.262, 5.127, 17.834], [7.099, 7.221, 20.828], [2.235, 4.714, 21.04], [0.352, 1.385, 17.827], [5.584, 4.25, 21.115], [9.203, 5.855, 24.765], [0.454, 1.749, 24.335], [5.706, 9.668, 23.229], [4.042, 0.014, 19.692], [5.705, 5.859, 24.761], [2.146, 9.196, 21.118], [5.918, 9.335, 21.128], [2.244, 4.987, 18.446], [7.458, 0.281, 22.937], [5.704, 3.045, 24.709], [9.206, 3.041, 24.717], [2.204, 9.67, 23.226], [2.202, 8.298, 24.698], [0.454, 8.258, 22.745], [7.456, 7.004, 24.334], [0.454, 0.285, 22.939], [9.205, 4.414, 23.242], [7.464, 3.004, 22.756], [5.701, 8.299, 24.704], [6.143, 1.602, 20.628], [3.956, 8.259, 22.746], [0.514, 2.797, 19.234], [3.322, 3.286, 17.285], [3.908, 3.12, 19.269], [3.318, 7.378, 19.075], [3.989, 8.669, 20.445], [9.346, 1.8, 16.832], [7.46, 8.253, 22.748], [3.954, 5.531, 22.949], [2.036, 1.466, 21.053], [3.958, 0.285, 22.942], [5.705, 4.419, 23.24], [2.207, 3.044, 24.709], [9.816, 4.975, 18.095], [9.519, 4.016, 21.067], [7.15, 4.078, 16.139], [0.453, 7.006, 24.331], [7.728, 8.338, 19.394], [0.585, 4.964, 19.762], [9.204, 0.598, 24.755], [7.606, 5.524, 19.945], [7.457, 5.531, 22.948], [2.202, 4.417, 23.238], [3.957, 3.006, 22.752], [2.416, 9.887, 13.95], [9.483, 3.012, 14.237], [6.038, 6.281, 14.633], [7.051, 1.879, 16.898], [6.658, 8.898, 14.509], [7.467, 0.119, 18.243], [0.104, 9.986, 18.717], [8.647, 4.088, 10.202], [5.4, 0.408, 11.553], [1.93, 1.941, 16.814], [8.869, 8.89, 17.465], [0.395, 7.4, 17.346], [5.291, 5.36, 18.236], [0.351, 5.378, 15.701], [2.591, 6.634, 17.03], [5.334, 4.266, 14.879]]}, "structure_after_r2SCAN": {"cell_angstrom": [10.5, 10.5, 30.0], "elements": "O O O O O Si Si O Si Si Si Si O O O O O O Si O O O Si O Si Si O Si Si O O O O O O Si O O O O Si O O O O Si Si Si O O O Si Si Si O O O O O O O Si O O O Si O O Si Si O O Hf Hf O Hf Hf O Hf O O O O O Hf O O O O Hf O O Hf Hf Hf Hf Hf O Hf O O Hf Hf O O O O O O O O Hf O O Hf O Hf O O O O O Hf O O Hf O O O O O Hf O O O O Hf O Hf O O O Hf O Cs Cs O Gd O O O Cs Cs O Gd O O O Gd Gd", "tags": "1110001010101101001111000100110001011100111010110101001111011100011100002121211222111211111221211111222121112222222222212111111221222111211212221111111111111111", "positions_angstrom": [[10.282, 8.095, 8.742], [1.608, 7.954, 10.247], [9.126, 9.531, 15.357], [3.056, 2.138, 5.357], [9.836, 2.84, 7.65], [6.588, 8.017, 8.607], [9.634, 7.204, 12.44], [6.633, 6.939, 7.403], [2.957, 8.233, 9.471], [5.746, 5.693, 6.915], [4.875, 3.951, 11.298], [9.728, 3.36, 6.096], [0.545, 1.693, 9.745], [2.127, 4.857, 13.317], [7.892, 8.933, 8.452], [10.259, 8.706, 12.562], [4.562, 0.267, 6.525], [6.863, 2.815, 7.59], [5.311, 7.132, 11.101], [2.505, 0.92, 11.564], [9.163, 9.87, 10.456], [6.539, 7.382, 10.069], [1.737, 2.535, 6.191], [1.404, 1.349, 7.267], [3.181, 6.99, 6.77], [0.483, 6.807, 9.816], [0.522, 5.616, 8.599], [4.098, 9.515, 7.391], [7.852, 9.981, 14.472], [3.66, 4.561, 15.947], [2.936, 9.624, 8.543], [5.341, 8.984, 8.28], [10.031, 4.957, 6.221], [7.158, 0.857, 14.865], [1.696, 6.51, 6.369], [1.133, 1.599, 11.282], [4.106, 8.1, 10.612], [2.327, 7.076, 14.845], [3.284, 7.019, 8.405], [5.412, 4.876, 8.276], [10.362, 5.906, 16.91], [0.88, 3.158, 11.782], [5.523, 3.417, 12.651], [1.871, 3.975, 6.959], [3.28, 3.819, 11.169], [6.883, 3.196, 5.995], [1.37, 5.941, 14.274], [1.895, 4.443, 11.739], [3.531, 8.483, 6.268], [-0.059, 0.85, 12.186], [0.426, 2.668, 5.235], [6.697, 7.337, 13.752], [5.512, 3.273, 8.39], [0.095, 1.511, 8.223], [9.662, 6.777, 10.868], [8.119, 7.049, 12.975], [1.323, 5.621, 10.861], [10.546, 6.312, 13.406], [6.562, 4.777, 5.866], [5.645, 7.715, 12.55], [8.18, 10.19, 12.86], [9.339, 9.388, 8.911], [9.449, 0.382, 8.125], [4.343, 6.039, 6.19], [8.344, 2.953, 5.388], [9.526, 10.038, 11.993], [5.523, 3.061, 10.006], [5.152, 5.542, 11.113], [0.892, 5.282, 7.061], [4.426, 1.811, 6.148], [4.299, 2.592, 7.571], [5.72, 2.302, 5.3], [7.874, 1.493, 24.204], [0.769, 8.49, 20.27], [2.621, 0.349, 24.624], [0.568, 1.794, 20.911], [4.373, 1.5, 24.204], [9.172, 1.312, 20.44], [7.834, -0.232, 20.115], [2.618, 5.603, 24.632], [0.871, 2.753, 22.625], [9.621, 8.042, 24.573], [9.639, 9.334, 21.04], [5.559, 6.634, 20.582], [4.429, 1.501, 20.578], [6.126, 0.349, 24.627], [7.75, 3.097, 18.54], [5.129, 2.347, 16.418], [8.793, 6.419, 16.81], [7.828, 3.134, 20.466], [0.532, 6.602, 20.096], [0.869, 5.278, 22.817], [4.369, 6.753, 24.202], [4.464, 5.009, 19.794], [9.622, 9.41, 23.095], [7.553, 4.924, 17.74], [7.479, 6.981, 20.725], [2.646, 4.471, 20.954], [0.627, 1.186, 17.738], [5.994, 4.006, 21.004], [9.619, 5.601, 24.635], [0.87, 1.496, 24.205], [6.122, 9.414, 23.099], [4.452, -0.203, 19.611], [6.121, 5.605, 24.631], [2.541, 8.965, 21.006], [6.324, 9.098, 21.028], [2.647, 4.784, 18.41], [7.874, 0.028, 22.807], [6.12, 2.791, 24.579], [9.622, 2.788, 24.587], [2.62, 9.416, 23.095], [2.618, 8.044, 24.568], [0.87, 8.004, 22.615], [7.872, 6.75, 24.204], [0.87, 0.031, 22.809], [9.621, 4.16, 23.112], [7.88, 2.75, 22.626], [6.117, 8.045, 24.574], [6.567, 1.372, 20.511], [4.372, 8.005, 22.616], [0.929, 2.572, 19.145], [3.551, 3.056, 17.25], [4.279, 2.889, 19.191], [3.68, 7.211, 18.984], [4.385, 8.45, 20.343], [9.635, 1.59, 16.723], [7.876, 8.0, 22.617], [4.37, 5.277, 22.819], [2.46, 1.237, 20.969], [4.374, 0.031, 22.811], [6.121, 4.165, 23.109], [2.623, 2.79, 24.579], [10.268, 4.753, 18.033], [9.917, 3.782, 20.965], [7.404, 3.887, 16.071], [0.869, 6.752, 24.201], [8.117, 8.111, 19.318], [0.978, 4.727, 19.688], [9.62, 0.344, 24.625], [7.98, 5.304, 19.834], [7.873, 5.277, 22.818], [2.618, 4.163, 23.108], [4.373, 2.753, 22.622], [2.189, 9.941, 14.109], [9.581, 3.015, 14.2], [6.165, 6.118, 14.605], [7.291, 1.655, 16.879], [6.791, 8.727, 14.591], [7.836, -0.109, 18.189], [0.464, 9.803, 18.631], [8.677, 4.038, 10.215], [5.33, 0.377, 11.682], [2.211, 1.68, 16.731], [9.208, 8.694, 17.348], [0.727, 7.224, 17.305], [5.605, 5.164, 18.125], [0.646, 5.237, 15.614], [2.998, 6.452, 16.93], [5.535, 4.044, 14.829]]}, "run_times": ["melt and quench of 2 cells with the learned potential PET-MAD, 64 runs (160 atoms): 2,176 to 5,678 s each on 4 vCPUs (AMD EPYC, Intel Xeon).", "r²SCAN relaxation in VASP, 126 runs (160 atoms): 1,190 to 7,216 s each on 16 vCPUs (AMD EPYC, Intel Xeon).", "HSE06 single point in VASP, 4 runs (160 atoms): 1,273 to 1,780 s each on 16 vCPUs (AMD EPYC, Intel Xeon)."]}